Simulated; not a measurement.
{"formula": "Ba2LuO3Br", "space_group": "P4/nmm", "property": "electric field gradients and quadrupole couplings", "method": {"name": "r²SCAN", "program": "dft", "known_error": "In our tests on 74 crystals, 83 quadrupole couplings of various elements lay typically 10% from the measured ones, and within 25% four times in five, though small ones can be far off."}, "notes": ["The gradients are for atoms at rest. Vzz is the tensor's principal value of largest size. A coupling is the size of eQVzz/h, for the isotope's tabulated quadrupole moment Q (Stone, IAEA, INDC(NDS)-0833, 2021). A site's number counts its element's sites in the structure's order.", "Spin–orbit coupling is left out, which can move the gradients at and beside Lu. In our tests it moved some heavy elements' by next to nothing, and Bi's in Bi₂Se₃ by over half.", "The remaining notes are on the crystal's structure and ground state.", "The gap in r²SCAN is typically 20 to 30% too narrow, by our tests."], "caution": "Some of these results are doubtful; see the notes after them.", "values": {"sites": {"Ba1": {"Vzz_1e21_V_per_m2": -12.2, "asymmetry": 0.0, "isotope": "137Ba", "quadrupole_coupling_size_MHz": 69.6, "highest_NQR_line_MHz": 34.8}, "Ba2": {"Vzz_1e21_V_per_m2": 2.09, "asymmetry": 0.0, "isotope": "137Ba", "quadrupole_coupling_size_MHz": 11.9, "highest_NQR_line_MHz": 5.95}, "Lu": {"Vzz_1e21_V_per_m2": 26.6, "asymmetry": 0.0, "isotope": "175Lu", "quadrupole_coupling_size_MHz": 2245, "highest_NQR_line_MHz": 481}, "O1": {"Vzz_1e21_V_per_m2": -3.3, "asymmetry": 0.0, "isotope": "17O", "quadrupole_coupling_size_MHz": 2.04, "highest_NQR_line_MHz": 0.613}, "O2": {"Vzz_1e21_V_per_m2": 1.44, "asymmetry": 0.94, "isotope": "17O", "quadrupole_coupling_size_MHz": 0.894, "highest_NQR_line_MHz": 0.239}, "Br": {"Vzz_1e21_V_per_m2": 3.54, "asymmetry": 0.0, "Vzz_axis": "along c (towards a neighbouring Lu)", "isotope": "79Br", "quadrupole_coupling_size_MHz": 26.4, "highest_NQR_line_MHz": 13.2}}}, "structure": {"origin_choice": 2, "cell": {"a": 4.352, "c": 15.318}, "sites": [["Ba", "2c", 0.25, 0.25, 0.0922], ["Ba", "2c", 0.25, 0.25, 0.3394], ["Lu", "2c", 0.25, 0.25, 0.7909], ["O", "2c", 0.25, 0.25, 0.9267], ["O", "4f", 0.75, 0.25, 0.2301], ["Br", "2c", 0.25, 0.25, 0.578]], "relaxed_in": "r²SCAN", "starting_structure": "a guess, made by putting other elements into another crystal's structure, and relaxing or resizing it with learned potentials"}, "ground_state": {"method": "r²SCAN", "program": "dft", "energy_above_hull_meV_per_atom": 0, "magnetic_order": "none"}, "notes_on_the_results": {"notes": ["By Löwdin's projections, Br's p orbital along the axis of Vzz holds 1.79 electrons, and the two across it 1.80 each on average. These counts move charge from anions to cations, so they compare only between sites with like neighbours, and to about 0.03 electron. In our tests an imbalance of under 0.2 electron followed the gradient poorly.", "Where the asymmetry is near 1, Vzz's sign and axis say little."]}, "run_times": {"this_property": ["r²SCAN single point with electric field gradients (14 atoms, 144 k-points): 10 s on 4 vCPUs (AMD EPYC).", "r²SCAN single point (14 atoms, 144 k-points): 14 s on 4 vCPUs (AMD EPYC).", "Together these used 96 vCPU-seconds."]}}